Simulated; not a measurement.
{"formula": "Ti4CuGa", "space_group": "Cmmm", "property": "plasma frequency and Fermi velocity", "method": {"name": "r²SCAN", "program": "The DFT code and BoltzTraP2 26.3.1", "known_error": "In our tests on 28 metals, its plasma frequencies missed the measured ones by 13% in the median and were mostly too high, most of all in the magnets Fe and FeSn, at 1.7 and 2.6 times the measured."}, "notes": ["BoltzTraP2 interpolated the bands from 360 irreducible k-points. The sums over the Fermi surface are at 300 K, without spin–orbit coupling. The plasma frequency is Drude's, unscreened. All electrons are taken to have one mean free path λ, which isn't calculated. Correlations that make electrons heavier are left out."], "structure": {"cell": {"a": 4.27, "b": 10.393, "c": 4.277}, "sites": [["Ti", "4i", 0, 0.3378, 0], ["Ti", "4j", 0, 0.1624, 0.5], ["Cu", "2a", 0, 0, 0], ["Ga", "2c", 0.5, 0, 0.5]], "relaxed_in": "r²SCAN", "starting_structure": "a calculated one from the Alexandria database"}, "values": {"plasma_frequency_eV": 2.99, "rms_fermi_velocity_1e5_m_per_s": 2.54, "resistivity_times_mean_free_path_1e-16_ohm_m2": 15.2, "lowest_plasma_frequency_eV": 2.96, "highest_plasma_frequency_eV": 3.02, "resistivity_times_mean_free_path_along_best_axis_1e-16_ohm_m2": 14.5, "resistivity_times_mean_free_path_along_worst_axis_1e-16_ohm_m2": 16.0}, "ground_state": {"method": "r²SCAN", "program": "dft", "energy_above_hull_meV_per_atom": 51, "magnetic_order": "none"}, "notes_on_the_results": {"notes": ["The plasma frequency is 3.02 eV along c, 2.99 along a and 2.96 along b, with a root mean square of 2.99. On their own k-mesh, these sums have 0.84 states per eV and atom at the Fermi level.", "The resistivity times λ is 14.5 × 10⁻¹⁶ Ω m² along c, 15.1 along a and 16.0 along b, with a harmonic mean of 15.2."]}, "run_times": {"this_property": ["r²SCAN single point with band energies, 2 runs (6 atoms, 480 k-points): 29 s (bands at 150 k-points) and 39 s (bands at 320 k-points) on 4 vCPUs (Intel Xeon).", "r²SCAN single point with band energies (6 atoms, 480 k-points, bands at 360 k-points): 5 s on 16 vCPUs (AMD EPYC).", "BoltzTraP2, band interpolation and Boltzmann transport, 2 runs (6 atoms, 4 bands): 4 s (150 irreducible k-points) and 4 s (360 irreducible k-points) on 4 vCPUs (AMD EPYC).", "Together these used 6.4 vCPU-minutes."]}}